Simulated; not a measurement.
{"formula": "Bi2Te2S", "space_group": "R-3m", "property": "refractive index and optical absorption", "method": {"name": "r²SCAN with spin–orbit coupling, by independent particles, without excitons, local fields or phonons", "program": "dft"}, "notes": ["Optical spectrum by independent particles, in the DFT code with r²SCAN and spin–orbit coupling, on the structure that r²SCAN+rVV10 relaxed, without excitons, local fields or phonons. Each transition is smeared by 0.1 eV, which limits how well an onset is placed.", "Local fields would lower the index and the absorption most for light polarised perpendicular to its layers.", "The remaining notes are on the crystal's structure and ground state.", "The ground state's two gaps alone don't show whether spin–orbit coupling has inverted the bands.", "Without spin–orbit coupling, the gap in r²SCAN+rVV10 of a compound of Pb, Bi or Po can be far wider than the real one, as it is in PbTe and Bi₂Te₃.", "With spin–orbit coupling a gap in r²SCAN+rVV10 is usually too narrow, unless the bands are inverted, so it needn't be nearer the real one than the gap without."], "caution": "Some of these results are doubtful; see the notes after them.", "values": {"refractive_index_at_589_nm": null, "onset_of_direct_absorption_at_1_per_μm_eV": null}, "structure": {"cell": {"a": 4.256, "c": 30.54}, "sites": [["Bi", "6c", 0, 0, 0.3901], ["Te", "6c", 0, 0, 0.2185], ["S", "3a", 0, 0, 0]], "relaxed_in": "r²SCAN+rVV10", "starting_structure": "a measured one from the Crystallography Open Database"}, "ground_state": {"method": "r²SCAN+rVV10", "program": "dft", "energy_above_hull_meV_per_atom": 0, "magnetic_order": "none"}, "notes_on_the_results": {"notes": ["Since the spectrum couldn't be moved to HSE06's gap, none of the figures in these notes is given as a value.", "The coupling has inverted r²SCAN's bands, as their symmetry shows, so the gap has closed and opened again. A shift would move such a gap the wrong way. So the spectrum isn't moved to HSE06's gap. r²SCAN's least direct gap is 0.18 eV with the coupling and 0.63 without, and its band gap 0.18 and 0.63.", "Averaged over polarisations, absorption reaches 1 per μm (10⁴ cm⁻¹) at 0.27 eV, which is 0.09 eV above the band gap of 0.18 eV, and 10 per μm at 1.00 eV. At 589 nm (2.10 eV) it is 68 per μm.", "Some polarisation reaches 1 per μm at 0.24 eV, and at 0.54 eV all of them do, a spread of 0.30 eV. By axis, it is first reached at 0.24 eV across c and 0.54 eV along c.", "Up to 7 eV, the mean ε₂ has a peak of 31 at 2.3 eV.", "With the ions held, the mean permittivity is 30.34 in the static limit, for a long-wave index of 5.51 and a birefringence of 1.178. At 589 nm the mean refractive index is 4.72 (4.49 across c and 5.23 along c), with a birefringence of 0.749. That photon's energy lies above the direct gap, so the index there is the real part of a complex one, and can change fast with the wavelength. The mean index doesn't rise from 656 nm to 486, where it is 5.16 and 3.49, so it has no Abbe number.", "Sunlight (AM1.5G) offers 69.0 mA/cm² above the band gap of 0.18 eV, of which a film 500 nm thick on a mirror, with no reflection at its front, absorbs 68.4. With only the radiative loss of a perfect absorber with that gap, the film's efficiency would be 1.0%.", "Without the coupling, by the same functional and shift, absorption would reach 1 per μm at 1.11 eV, which is 0.48 eV above its band gap of 0.63 eV; the spread between polarisations would be 0.26 eV; at 589 nm the absorption would be 45 per μm and the index 6.04; the film's efficiency would be 15.2%.", "The remaining notes are on the crystal's structure and ground state.", "Learned potentials relaxed some other structures of this formula and put them higher, and DFT didn't calculate them, so one may still be lower."], "on_the_method": {"known_error": "Our tests don't cover a spectrum that fails its checks."}}, "run_times": {"this_property": ["r²SCAN single point, 2 runs (5 atoms): 4 s (64 k-points) and 6 s (338 k-points) on 4 vCPUs (Intel Xeon).", "r²SCAN single point with band energies, 2 runs (5 atoms, 169 k-points): 5 s (bands at 3 k-points) and 15 s (bands at 88 k-points) on 4 vCPUs (Intel Xeon).", "HSE06 single point with band energies (5 atoms, 100 k-points, bands at 3 k-points): 44 s on 16 vCPUs (Intel Xeon).", "r²SCAN+SOC single point with band energies (5 atoms, 100 k-points, with a search for the band edges): 1.7 min on 16 vCPUs (Intel Xeon).", "r²SCAN+SOC ground state and band symmetries (5 atoms, 6×6×6 k-mesh): 15 s on 16 vCPUs (AMD EPYC).", "r²SCAN+SOC single point with independent-particle optics (5 atoms, 432 k-points, 3,456-point k-mesh for the optics, 58 empty bands): 6.6 min on 16 vCPUs (Intel Xeon).", "r²SCAN single point with independent-particle optics (5 atoms, 432 k-points, 3,456-point k-mesh for the optics, 29 empty bands): 43 s on 16 vCPUs (Intel Xeon).", "r²SCAN single point with independent-particle optics (5 atoms, 256 k-points, 29 empty bands): 5.3 min on 4 vCPUs (Intel Xeon).", "Together these used 3.0 vCPU-hours."]}}